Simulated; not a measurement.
{"subject": "A step of wet etching: the Si–Ge bond of SiH(SiH₃)₂–GeH₃, attacked in water by F⁻, with 3 further water molecules", "context": "The cluster is a free molecule that stands for one site of SiGe, with no lattice to hold it. The etchant is met in ammonium fluoride and buffered HF. Clusters and etchants are crossed systematically, so this needn't be a workable etch, and one step's rate isn't a film's etch rate.", "cluster_smiles": "[SiH3][SiH:1]([SiH3])[GeH3:2]", "etchant_smiles": "[F-:3]", "numbered_atoms": "1 is the centre, 2 leaves it, and 3 or an atom like it attacks. Protons on N, O, S and halogens are free to move, so the names are of the starting forms.", "total_charge": -1, "method": {"search": "A learned potential (OrbMol-v2), with a correction for the solvent that we fitted to DFT, searched at random for the complexes, intermediates and saddles, with protons passing directly or by way of the other molecules. It kept only paths on which the named etchant breaks the named bond, though a water may bind the centre too, and which leave the cluster's other bonds whole. So an attack by another of the molecules, on another bond or on a capping group may be faster. Most of that search ran on a quicker network that we taught to copy the potential, which then refined the lowest. All structures are closed shells, so no path by way of radicals, or of the solid's own electrons and holes, was searched.", "structures_and_vibrations": "B3LYP-D4 in PySCF, in a C-PCM continuum of water with SMD's radii (but at least 2 Å for metals), then converged the lowest candidates, followed each saddle downhill to both its ends by relaxations in short steps, and gave the vibrations, by differences of its forces. Its basis is def2-SVP on H to F, and def2-TZVP on heavier atoms without the main groups' f functions, with diffuse functions on N, chalcogens and halogens. Every structure, vibration and energy here is from DFT or beyond. ", "energies": "Final energies are single points by PySCF, in the def2-TZVPD basis with density fitting, in SMD's continuum of water at 25 °C, with SMD18's radii for Br and I and at least 2 Å for each metal. Elements past Kr have def2's scalar-relativistic core potentials, and there is no other relativity, no spin–orbit coupling and no counterpoise correction. The second continuum is C-PCM, with 1.2 times the van der Waals radii (1.32 Å for H, and at least 2.4 Å for metals) and no surface tensions. The values in a vacuum are on the same structures. There most ions with two or more negative charges don't bind their last electrons, which only the basis holds in. CCSD(T) is a composite estimate of its basis limit in a vacuum, with ωB97M-V's solvation energy added: Hartree–Fock in quadruple zeta, MP2's correlation extrapolated from triple and quadruple zeta (both by PySCF), and Psi4's DLPNO-CCSD(T) less its local MP2 in triple zeta, with its normal cut-offs, but for a tight one on pairs and looser ones on triples. The bases are jun-cc-pV(n+d)Z for H, B to F and Al to Cl, cc-pwCVnZ for the d block, and aug-cc-pwCVnZ less its highest diffuse shell for the heavier p block, with core potentials from Cu on. The d block's outer cores and the heavier p block's d shells are correlated, and other cores are frozen. On 14 small reactions of ours, the local approximation was 0.014 eV (0.6% of their mean size) from canonical CCSD(T) on average, and at most 0.04 eV (3%), and bound every complex a little too weakly.", "charges_and_bond_orders": "Charges, Wiberg's bond orders (both in intrinsic atomic orbitals) and frontier levels are ωB97M-V's in SMD. Atoms are numbered by their lines in that point's own structure, and angles are in degrees.", "free_energies": "A free energy adds to each method's energy the zero-point and thermal terms of a rigid rotor and harmonic oscillator, with Grimme's free-rotor entropy for soft modes, at 1 mol/L. Each state is the lowest arrangement that was found for it, with no symmetry number or entropy of conformers, so values are for one bond. Changes of conformer and of hydrogen bonds, the moves of protons away from an intermediate's centre or within the reactants' and products' complexes, and a metal's uptake of water are all taken to be fast.", "barriers_and_rates": "The barrier is the largest rise in free energy along the path, from the separate reactants, their complex, or any intermediate that is reached before that rise's top. B3LYP-D4, with estimated thermal terms, judges which minima off the path are so reached. But where such a minimum seemed deep enough to raise the barrier, and its way in lay within about 30 kJ/mol of that top, ωB97M-V at 25 °C settles it for all methods. Every method's barrier is along the path that is lowest by ωB97M-V, which needn't be its own lowest. Rates are Eyring's, with no tunnelling or recrossing. The continuum is that of pure water at 25 °C at every temperature, which is a rough stand-in for a hot or concentrated bath, and its own entropy is counted in the energy. Bringing molecules together costs a gas's entropy here, so a barrier from the separate reactants probably grows too fast with temperature, by roughly 15 kJ/mol in 100 K, and these rates give no reliable activation energy."}, "known_errors": "These calculations missed their check against measurements, in every method. On 31 measured rates of molecules in water, ωB97M-V's barriers are 13 kJ/mol (17%) off on average, which is over a hundredfold in rate. It orders 49 of 53 clearly different pairs of molecules' rates rightly, but its differences are about as far off as the measured ones are large. Against 19 etch rates of Si, Ge and their compounds, each taken as one site's barrier, it's 27 kJ/mol (30%) off, and orders only 16 of 21 clear pairs rightly, so it doesn't predict selectivities. Its 22 activation energies are 30 kJ/mol (51%) too low on average. No molecule tested an oxidation, fluoride's attack on Si, or any bond of Si or Ge but Si–O, and nothing tested HfO₂, ZrO₂, a low-k film or any III–V compound but AlN. For bonds of Ge, ωB97M-V rightly makes SiGe slower than Si in TMAH, but with a barrier 40 kJ/mol (46%) too high. That of Ge in H₂O₂ is 57 (83%) too high, which wrongly makes it slower than Si there, though it really etches far faster. In our own tests, three new searches in place of the one, with an earlier and less thorough way of following them up, moved 102 barriers by 4 kJ/mol (6%) on average, 13 of them by over 10, and by at most 26. Converging and vibrating the structures again in a triple-zeta basis on every atom moved 21 smaller cases' barriers by 1.2 kJ/mol (1.4%) on average, and by at most 4. The forces leave out the grid's response. Adding it, on a finer grid, moved 34 structures' free energies by 0.3 kJ/mol on average (0.4% of a typical barrier), and by at most 3.", "separate_reactants": {"about": "The zero of every level is the cluster alone at 1 mol/L, and the etchant together with its waters at 1 mol/L, each in the continuum.", "cluster": {"centre": "Si2", "centre's_charge": 0.04, "centre's_neighbours": [{"atoms": "Si2–Ge4", "group": "GeH₃, which leaves", "length_ang": 2.394, "bond_order": 0.99, "charge": 0.25}, {"atoms": "Si2–Si1", "group": "SiH₃", "length_ang": 2.345, "bond_order": 1.0, "charge": 0.41, "angle_from_the_leaving_atom": 110}, {"atoms": "Si2–Si3", "group": "SiH₃", "length_ang": 2.345, "bond_order": 1.0, "charge": 0.41, "angle_from_the_leaving_atom": 110}, {"atoms": "Si2–H8", "group": "H", "length_ang": 1.491, "bond_order": 0.96, "charge": -0.1, "angle_from_the_leaving_atom": 109}], "highest_filled_eV": -9.611, "lowest_empty_eV": 1.115}, "etchant_with_its_waters": {"molecules": "F⁻ + 3 H₂O", "highest_filled_eV": -11.043, "imaginary_modes_counted_as_real_per_cm": ["44i"]}}, "mechanism": "associative: the centre takes a new group, and the bond breaks afterwards", "lowest_path_found": [{"point": "the reactants' complex", "molecules": "GeSi₃H₁₀ + F⁻ + 3 H₂O", "free_energy_at_25_C_kJ_per_mol": {"ωB97M-V": 33.5, "PBE0-D3(BJ)": 33.0, "r²SCAN-D4": 32.8, "LC-ωPBE-D3(BJ)": 33.9, "ωB97M-V in C-PCM": 43.6}, "energy_without_thermal_terms_by_ωB97M-V_kJ_per_mol": -22.3, "centre": "Si2", "centre's_charge": 0.04, "centre's_neighbours": [{"atoms": "Si2–Ge4", "group": "GeH₃, which leaves", "length_ang": 2.392, "bond_order": 0.99, "charge": 0.25}, {"atoms": "Si2–Si1", "group": "SiH₃", "length_ang": 2.344, "bond_order": 1.0, "charge": 0.4, "angle_from_the_leaving_atom": 111}, {"atoms": "Si2–Si3", "group": "SiH₃", "length_ang": 2.345, "bond_order": 1.0, "charge": 0.41, "angle_from_the_leaving_atom": 109}, {"atoms": "Si2–H12", "group": "H", "length_ang": 1.489, "bond_order": 0.96, "charge": -0.1, "angle_from_the_leaving_atom": 109}], "imaginary_modes_counted_as_real_per_cm": ["12i"]}, {"point": "saddle 1", "what": "Between the two ends of its descents, Si2–F5 forms.", "unstable_mode_per_cm": "84i", "that_mode_mostly_changes": ["Si2–F5"], "free_energy_at_25_C_kJ_per_mol": {"ωB97M-V": 55.3, "PBE0-D3(BJ)": 61.4, "r²SCAN-D4": 55.6, "LC-ωPBE-D3(BJ)": 67.1, "ωB97M-V in C-PCM": 49.2}, "energy_without_thermal_terms_by_ωB97M-V_kJ_per_mol": -10.6, "centre": "Si2", "centre's_charge": 0.28, "centre's_neighbours": [{"atoms": "Si2–Ge4", "group": "GeH₃, which leaves", "length_ang": 2.492, "bond_order": 0.83, "charge": 0.06}, {"atoms": "Si2–Si1", "group": "SiH₃", "length_ang": 2.337, "bond_order": 0.99, "charge": 0.38, "angle_from_the_leaving_atom": 94}, {"atoms": "Si2–Si3", "group": "SiH₃", "length_ang": 2.339, "bond_order": 0.98, "charge": 0.37, "angle_from_the_leaving_atom": 94}, {"atoms": "Si2–F5", "group": "F", "length_ang": 2.093, "bond_order": 0.19, "charge": -0.67, "hydrogen_bonds_accepted": 2, "angle_from_the_leaving_atom": 176}, {"atoms": "Si2–H12", "group": "H", "length_ang": 1.485, "bond_order": 0.93, "charge": -0.12, "angle_from_the_leaving_atom": 94}]}, {"point": "intermediate 1", "what": "an adduct", "molecules": "GeSi₃H₁₀F⁻ + 3 H₂O", "free_energy_at_25_C_kJ_per_mol": {"ωB97M-V": 49.9, "PBE0-D3(BJ)": 56.5, "r²SCAN-D4": 50.7, "LC-ωPBE-D3(BJ)": 64.1, "ωB97M-V in C-PCM": 42.9}, "energy_without_thermal_terms_by_ωB97M-V_kJ_per_mol": -13.9, "centre": "Si2", "centre's_charge": 0.35, "centre's_neighbours": [{"atoms": "Si2–Ge4", "group": "GeH₃, which leaves", "length_ang": 2.536, "bond_order": 0.77, "charge": 0.01}, {"atoms": "Si2–Si1", "group": "SiH₃", "length_ang": 2.339, "bond_order": 0.98, "charge": 0.37, "angle_from_the_leaving_atom": 91}, {"atoms": "Si2–Si3", "group": "SiH₃", "length_ang": 2.34, "bond_order": 0.98, "charge": 0.36, "angle_from_the_leaving_atom": 91}, {"atoms": "Si2–F5", "group": "F", "length_ang": 1.952, "bond_order": 0.24, "charge": -0.65, "hydrogen_bonds_accepted": 2, "angle_from_the_leaving_atom": 176}, {"atoms": "Si2–H12", "group": "H", "length_ang": 1.487, "bond_order": 0.92, "charge": -0.14, "angle_from_the_leaving_atom": 90}]}, {"point": "held point 1", "what": "No lower saddle was found for this part, in which Si2–Ge4 breaks. In its place this is the structure relaxed with Si2–Ge4 held apart, from which DFT falls to the bonded side when it's let go.", "force_left_on_that_bond_eV_per_ang": 0.1, "free_energy_at_25_C_kJ_per_mol": {"ωB97M-V": 91.5, "PBE0-D3(BJ)": 107.3, "r²SCAN-D4": 100.6, "LC-ωPBE-D3(BJ)": 120.8, "ωB97M-V in C-PCM": 87.0}, "energy_without_thermal_terms_by_ωB97M-V_kJ_per_mol": 41.3, "centre": "Si2", "centre's_charge": 0.7, "centre's_neighbours": [{"atoms": "Si2–Ge4", "group": "GeH₃, which leaves", "length_ang": 4.707, "bond_order": 0, "charge": -0.44}, {"atoms": "Si2–Si1", "group": "SiH₃", "length_ang": 2.357, "bond_order": 0.97, "charge": 0.36, "angle_from_the_leaving_atom": 73}, {"atoms": "Si2–Si3", "group": "SiH₃", "length_ang": 2.35, "bond_order": 0.97, "charge": 0.39, "angle_from_the_leaving_atom": 76}, {"atoms": "Si2–F5", "group": "F", "length_ang": 1.658, "bond_order": 0.58, "charge": -0.58, "hydrogen_bonds_accepted": 1, "angle_from_the_leaving_atom": 175}, {"atoms": "Si2–H12", "group": "H", "length_ang": 1.482, "bond_order": 0.93, "charge": -0.14, "angle_from_the_leaving_atom": 71}], "other_imaginary_modes_counted_as_real_per_cm": ["41i"]}, {"point": "intermediate 2", "what": "an intermediate with the bond broken and a new group on the centre", "molecules": "Si₃H₇F + GeH₃⁻ + 3 H₂O", "free_energy_at_25_C_kJ_per_mol": {"ωB97M-V": 77.0, "PBE0-D3(BJ)": 87.2, "r²SCAN-D4": 82.4, "LC-ωPBE-D3(BJ)": 105.2, "ωB97M-V in C-PCM": 72.6}, "energy_without_thermal_terms_by_ωB97M-V_kJ_per_mol": 15.0, "centre": "Si2", "centre's_charge": 0.65, "centre's_neighbours": [{"atoms": "Si2–Ge4", "group": "GeH₃, which leaves", "length_ang": 3.566, "bond_order": 0.08, "charge": -0.29}, {"atoms": "Si2–Si1", "group": "SiH₃", "length_ang": 2.346, "bond_order": 0.97, "charge": 0.36, "angle_from_the_leaving_atom": 78}, {"atoms": "Si2–Si3", "group": "SiH₃", "length_ang": 2.345, "bond_order": 0.97, "charge": 0.38, "angle_from_the_leaving_atom": 87}, {"atoms": "Si2–F5", "group": "F", "length_ang": 1.692, "bond_order": 0.51, "charge": -0.61, "hydrogen_bonds_accepted": 1, "angle_from_the_leaving_atom": 167}, {"atoms": "Si2–H12", "group": "H", "length_ang": 1.48, "bond_order": 0.92, "charge": -0.14, "angle_from_the_leaving_atom": 68}]}, {"point": "saddle 2", "what": "Between the two ends of its descents, Si2–O8 forms and H24 moves from O8 to Ge4.", "unstable_mode_per_cm": "1306i", "that_mode_mostly_changes": ["O8–H24", "Ge4–H24"], "free_energy_at_25_C_kJ_per_mol": {"ωB97M-V": 93.1, "PBE0-D3(BJ)": 103.9, "r²SCAN-D4": 89.3, "LC-ωPBE-D3(BJ)": 111.3, "ωB97M-V in C-PCM": 82.7}, "energy_without_thermal_terms_by_ωB97M-V_kJ_per_mol": 49.1, "centre": "Si2", "centre's_charge": 0.74, "centre's_neighbours": [{"atoms": "Si2–Ge4", "group": "GeH₃, which leaves", "length_ang": 4.204, "bond_order": 0, "charge": -0.12}, {"atoms": "Si2–Si1", "group": "SiH₃", "length_ang": 2.354, "bond_order": 0.95, "charge": 0.33, "angle_from_the_leaving_atom": 73}, {"atoms": "Si2–Si3", "group": "SiH₃", "length_ang": 2.353, "bond_order": 0.96, "charge": 0.34, "angle_from_the_leaving_atom": 134}, {"atoms": "Si2–F5", "group": "F", "length_ang": 1.781, "bond_order": 0.41, "charge": -0.68, "hydrogen_bonds_accepted": 0, "angle_from_the_leaving_atom": 135}, {"atoms": "Si2–O8", "group": "OH₂", "length_ang": 1.949, "bond_order": 0.39, "charge": -0.78, "hydrogen_bonds_accepted": 1, "angle_from_the_leaving_atom": 44}, {"atoms": "Si2–H12", "group": "H", "length_ang": 1.485, "bond_order": 0.91, "charge": -0.17, "angle_from_the_leaving_atom": 65}], "other_changing_bonds": [{"atoms": "Ge4–H24", "length_ang": 1.85, "bond_order": 0.55}, {"atoms": "O8–H24", "length_ang": 1.253, "bond_order": 0.38}], "other_imaginary_modes_counted_as_real_per_cm": ["6i"]}, {"point": "the products' complex", "molecules": "Si₃H₈OF⁻ + GeH₄ + 2 H₂O", "free_energy_at_25_C_kJ_per_mol": {"ωB97M-V": -4.8, "PBE0-D3(BJ)": 21.2, "r²SCAN-D4": 8.5, "LC-ωPBE-D3(BJ)": 8.6, "ωB97M-V in C-PCM": -4.0}, "energy_without_thermal_terms_by_ωB97M-V_kJ_per_mol": -56.2, "centre": "Si2", "centre's_charge": 0.76, "centre's_neighbours": [{"atoms": "Si2–Ge4", "group": "GeH₄, which leaves", "length_ang": 4.512, "bond_order": 0, "charge": 0.39}, {"atoms": "Si2–Si1", "group": "SiH₃", "length_ang": 2.352, "bond_order": 0.95, "charge": 0.33}, {"atoms": "Si2–Si3", "group": "SiH₃", "length_ang": 2.355, "bond_order": 0.94, "charge": 0.31}, {"atoms": "Si2–F5", "group": "F", "length_ang": 1.931, "bond_order": 0.31, "charge": -0.67, "hydrogen_bonds_accepted": 1}, {"atoms": "Si2–O8", "group": "OH", "length_ang": 1.795, "bond_order": 0.53, "charge": -0.91, "hydrogen_bonds_accepted": 1}, {"atoms": "Si2–H12", "group": "H", "length_ang": 1.486, "bond_order": 0.9, "charge": -0.17}], "imaginary_modes_counted_as_real_per_cm": ["7i"]}], "barrier": {"at_25_C_kJ_per_mol": {"ωB97M-V": 93.1, "PBE0-D3(BJ)": 107.3, "r²SCAN-D4": 100.6, "LC-ωPBE-D3(BJ)": 120.8, "ωB97M-V in C-PCM": 87.0}, "range_over_the_methods_kJ_per_mol": 33.8, "that_range_as_percent_of_ωB97M-V's_barrier": 36, "by_ωB97M-V_it_runs": "from the separate reactants to saddle 2", "its_parts_by_ωB97M-V_kJ_per_mol": {"energy_in_a_vacuum": -20.3, "the_continuum": 69.4, "zero_point_energy": -7.9, "thermal_enthalpy": 1.0, "minus_T_times_entropy": 50.8}, "the_same_rise_by_the_structures'_B3LYP-D4_kJ_per_mol": 113.0}, "rates": [{"celsius": 25, "barrier_by_ωB97M-V_kJ_per_mol": 93.1, "log10_of_the_rate_per_second_with_1_mol_per_L_of_etchant": {"ωB97M-V": -3.5, "PBE0-D3(BJ)": -6.0, "r²SCAN-D4": -4.8, "LC-ωPBE-D3(BJ)": -8.4, "ωB97M-V in C-PCM": -2.4}, "log10_of_the_dilute_rate_constant_from_the_separate_reactants_by_ωB97M-V_L_per_mol_s": -3.5}, {"celsius": 80, "barrier_by_ωB97M-V_kJ_per_mol": 102.6, "log10_of_the_rate_per_second_with_1_mol_per_L_of_etchant": {"ωB97M-V": -2.3, "PBE0-D3(BJ)": -4.3, "r²SCAN-D4": -3.3, "LC-ωPBE-D3(BJ)": -6.3, "ωB97M-V in C-PCM": -1.3}}], "another_path": {"mechanism": "direct: no adduct of the new group was found to lie on the path", "points": ["the reactants' complex", {"point": "saddle 3", "what": "Between the two ends of its descents, Si2–F5 forms and Si2–Ge4 breaks.", "unstable_mode_per_cm": "53i", "that_mode_mostly_changes": ["Si2–Ge4"], "free_energy_at_25_C_kJ_per_mol": {"ωB97M-V": 92.1, "PBE0-D3(BJ)": 100.0, "r²SCAN-D4": 94.0, "LC-ωPBE-D3(BJ)": 118.8, "ωB97M-V in C-PCM": 86.0}, "energy_without_thermal_terms_by_ωB97M-V_kJ_per_mol": 28.9, "centre": "Si2", "centre's_charge": 0.61, "centre's_neighbours": [{"atoms": "Si2–Ge4", "group": "GeH₃, which leaves", "length_ang": 3.006, "bond_order": 0.31, "charge": -0.24}, {"atoms": "Si2–Si1", "group": "SiH₃", "length_ang": 2.331, "bond_order": 0.98, "charge": 0.36, "angle_from_the_leaving_atom": 80}, {"atoms": "Si2–Si3", "group": "SiH₃", "length_ang": 2.33, "bond_order": 0.98, "charge": 0.36, "angle_from_the_leaving_atom": 80}, {"atoms": "Si2–F5", "group": "F", "length_ang": 1.69, "bond_order": 0.52, "charge": -0.58, "hydrogen_bonds_accepted": 2, "angle_from_the_leaving_atom": 76}, {"atoms": "Si2–H12", "group": "H", "length_ang": 1.512, "bond_order": 0.83, "charge": -0.2, "angle_from_the_leaving_atom": 169}]}, "intermediate 2", "saddle 2", "the products' complex"], "barrier_at_25_C_kJ_per_mol": {"ωB97M-V": 93.1, "PBE0-D3(BJ)": 103.9, "r²SCAN-D4": 94.0, "LC-ωPBE-D3(BJ)": 118.8, "ωB97M-V in C-PCM": 86.0}}, "net_reaction": {"about": "That bond's reaction with the neutral reagent, between separate molecules in the continuum with no explicit water, each at 1 mol/L but for water, which is pure. Against eight measured equilibria, ωB97M-V's net reactions are 28 kJ/mol (109%) too favourable for the four in which HF replaces a borate's OH, and 6 (47%) off on average for the rest. Against the NBS tables (Wagman et al., J. Phys. Chem. Ref. Data 11, Suppl. 2, 1982), ωB97M-V in SMD hydrates a lone HF 14 kJ/mol (43%) too weakly, and a water 4 kJ/mol (16%) too strongly, which by itself makes the side with HF too high.", "smiles": "F + [SiH3][SiH]([SiH3])[GeH3] >> F[SiH]([SiH3])[SiH3] + [GeH4]", "free_energy_at_25_C_kJ_per_mol": {"ωB97M-V": -77.3, "PBE0-D3(BJ)": -57.9, "r²SCAN-D4": -73.2, "LC-ωPBE-D3(BJ)": -66.4, "CCSD(T)": -70.7, "ωB97M-V in C-PCM": -78.8}, "energy_without_thermal_terms_by_ωB97M-V_kJ_per_mol": -67.2}, "other_saddles_or_held_points": {"about": "These are the structures' own B3LYP-D4 energies, with no thermal terms, above the reactants' complex. None is on the paths above.", "list": [{"between": ["intermediate 2", "an intermediate with the bond broken and a new group on the centre"], "is_a_saddle": false, "energy_kJ_per_mol": 71.8, "changing_bonds_ang": ["Si–O 3.37"]}]}, "starts_in_the_search": 8629, "series": ["SiH–GeH₃, with SiH₃ or GeH₃ on the centre, in which what changes is the number of GeH₃ groups on the centre", "SiH(SiH₃)₂–GeH₃ with each etchant"], "structures_ang": {"the separate cluster": ["Si 1.627 1.515 -0.111", "Si -0.474 0.474 -0.096", "Si -0.843 -0.536 1.988", "Ge -0.568 -1.183 -1.822", "H 1.716 2.557 0.947", "H 2.687 0.503 0.139", "H 1.893 2.158 -1.426", "H -1.531 1.496 -0.341", "H -0.797 0.468 3.085", "H -2.167 -1.211 2.024", "H 0.210 -1.555 2.241", "H 0.528 -2.243 -1.591", "H -0.344 -0.548 -3.210", "H -1.937 -1.895 -1.826"], "the reactants' complex": ["Si 1.914 0.909 -0.940", "Si 0.873 -0.809 0.269", "Si 2.509 -2.341 0.959", "Ge -0.730 -1.957 -1.086", "F -1.960 2.301 0.567", "O 0.215 2.883 1.836", "O -3.117 0.115 1.351", "O -2.072 1.899 -1.993", "H 2.598 0.315 -2.120", "H 2.940 1.590 -0.105", "H 0.943 1.922 -1.422", "H 0.197 -0.252 1.473", "H 3.189 -2.919 -0.231", "H 1.903 -3.455 1.736", "H 3.538 -1.682 1.809", "H -0.085 -2.387 -2.419", "H -1.242 -3.224 -0.367", "H -1.950 -1.067 -1.405", "H 0.542 2.046 2.196", "H -0.619 2.638 1.343", "H -2.667 0.954 1.049", "H -3.023 -0.492 0.603", "H -1.881 0.954 -2.093", "H -2.014 2.058 -1.009"], "saddle 1": ["Si -1.903 -0.255 -1.922", "Si -0.294 0.971 -0.752", "Si 1.756 -0.056 -0.291", "Ge 0.551 2.125 -2.792", "F -1.018 0.132 1.023", "O 0.450 -2.102 3.695", "O -1.054 -2.485 1.324", "O 0.210 0.687 3.287", "H -2.710 0.643 -2.797", "H -1.201 -1.215 -2.821", "H -2.855 -1.037 -1.088", "H -0.664 2.234 -0.064", "H 2.361 -0.551 -1.560", "H 2.703 0.945 0.278", "H 1.701 -1.202 0.656", "H -0.398 3.237 -3.340", "H 1.913 2.867 -2.604", "H 0.807 1.215 -4.033", "H 0.453 -1.120 3.650", "H -0.049 -2.356 2.888", "H -1.056 -1.507 1.158", "H -0.496 -2.852 0.623", "H 1.039 1.137 3.066", "H -0.245 0.543 2.417"], "intermediate 1": ["Si -1.869 -0.247 -1.939", "Si -0.265 0.930 -0.709", "Si 1.815 -0.078 -0.350", "Ge 0.591 2.045 -2.820", "F -0.954 0.195 0.963", "O 0.504 -2.074 3.696", "O -0.925 -2.463 1.285", "O 0.295 0.721 3.277", "H -2.695 0.688 -2.754", "H -1.171 -1.152 -2.896", "H -2.810 -1.084 -1.143", "H -0.574 2.260 -0.118", "H 2.234 -0.794 -1.588", "H 2.850 0.961 -0.082", "H 1.878 -1.055 0.773", "H -0.396 3.097 -3.429", "H 1.907 2.875 -2.647", "H 0.925 1.136 -4.049", "H 0.508 -1.093 3.648", "H 0.006 -2.330 2.889", "H -0.999 -1.491 1.133", "H -1.837 -2.769 1.397", "H 1.145 1.128 3.052", "H -0.162 0.595 2.411"], "held point 1": ["Si -1.312 0.055 -1.341", "Si -1.039 -0.291 0.975", "Si -1.612 1.590 2.261", "Ge 2.076 2.990 -0.323", "F -2.040 -1.545 1.392", "O 1.267 -2.413 -1.258", "O -0.745 -3.828 0.064", "O 2.977 -0.416 -0.225", "H -2.412 1.029 -1.567", "H -1.672 -1.229 -1.997", "H -0.064 0.591 -1.935", "H 0.322 -0.771 1.314", "H -3.015 1.989 1.978", "H -0.701 2.698 1.873", "H -1.466 1.315 3.714", "H 2.060 3.923 0.984", "H 0.679 3.559 -0.874", "H 2.961 4.018 -1.183", "H 0.537 -2.890 -0.801", "H 0.967 -2.312 -2.174", "H -1.303 -4.284 -0.585", "H -1.363 -3.272 0.569", "H 2.278 -1.006 -0.579", "H 2.622 0.503 -0.285"], "intermediate 2": ["Si -0.219 0.133 1.906", "Si -1.148 -0.408 -0.179", "Si -2.052 -2.566 -0.344", "Ge 2.052 -1.968 -0.376", "F -2.491 0.616 -0.296", "O 2.482 1.246 -1.510", "O 1.074 3.059 0.019", "O -1.668 3.397 -0.238", "H 1.222 0.476 1.800", "H -0.355 -1.036 2.814", "H -0.925 1.285 2.532", "H -0.381 0.040 -1.363", "H -1.672 -3.364 0.850", "H -3.541 -2.530 -0.417", "H -1.553 -3.261 -1.559", "H 1.702 -3.360 -1.089", "H 2.299 -2.632 1.061", "H 0.472 -1.687 -0.028", "H 2.458 0.306 -1.200", "H 2.091 1.212 -2.397", "H 1.366 2.927 0.933", "H 1.557 2.375 -0.505", "H -0.702 3.230 -0.149", "H -2.068 2.512 -0.265"], "saddle 2": ["Si 1.711 -1.775 0.175", "Si -0.539 -1.307 -0.335", "Si -2.143 -1.296 1.386", "Ge 1.790 1.665 -2.185", "F -0.824 -3.041 -0.623", "O -2.656 1.963 -0.651", "O 0.662 1.395 2.329", "O -0.303 0.618 -0.147", "H 1.796 -2.856 1.200", "H 2.437 -2.281 -1.026", "H 2.488 -0.617 0.700", "H -0.934 -0.988 -1.730", "H -2.021 -0.145 2.323", "H -3.524 -1.248 0.822", "H -2.064 -2.540 2.205", "H 2.749 2.838 -1.746", "H 1.308 2.224 -3.579", "H 2.863 0.618 -2.677", "H -1.805 1.493 -0.475", "H -3.169 1.341 -1.187", "H 1.525 0.969 2.452", "H 0.093 0.989 3.002", "H 0.033 0.913 0.735", "H 0.528 1.069 -0.970"], "the products' complex": ["Si 1.643 1.743 -1.050", "Si 0.843 -0.431 -0.643", "Si -0.210 -0.869 1.417", "Ge -2.211 2.705 0.453", "F 2.477 -0.610 0.370", "O 3.237 -2.976 1.299", "O -2.042 -2.668 -1.632", "O -0.621 -0.365 -1.680", "H 0.669 2.626 -1.758", "H 2.874 1.712 -1.896", "H 2.021 2.445 0.209", "H 1.356 -1.577 -1.438", "H 0.050 -2.271 1.865", "H 0.295 0.013 2.507", "H -1.694 -0.707 1.385", "H -3.265 2.478 1.551", "H -0.829 2.273 0.972", "H -2.574 1.864 -0.784", "H 2.947 -2.097 0.951", "H -2.468 -2.684 -0.762", "H -1.536 -1.812 -1.646", "H -2.171 4.193 0.066", "H -1.235 0.355 -1.471", "H 2.443 -3.342 1.717"], "saddle 3": ["Si -1.057 1.660 2.395", "Si -1.699 0.496 0.480", "Si -2.191 1.882 -1.328", "Ge 1.078 1.336 -0.308", "F -0.914 -0.966 0.162", "O 1.550 -1.876 1.312", "O 2.402 -3.137 -0.997", "O 0.084 -2.197 -2.272", "H -0.603 3.026 2.021", "H -2.156 1.802 3.400", "H 0.063 0.966 3.088", "H -2.991 -0.205 0.834", "H -1.602 3.226 -1.095", "H -3.659 2.060 -1.558", "H -1.630 1.333 -2.593", "H 2.227 0.839 0.680", "H 1.613 2.817 -0.509", "H 1.671 0.705 -1.637", "H 2.394 -4.094 -0.847", "H 2.015 -1.020 1.296", "H 0.910 -2.567 -1.887", "H 2.159 -2.740 -0.125", "H 0.649 -1.641 1.024", "H -0.313 -1.706 -1.534"]}, "run_times": ["search by a learned potential (OrbMol-v2) plus a model of solvation (24 atoms): 597 s on 32 vCPUs (Intel Xeon).", "convergence of saddles, with the descents to their ends, by B3LYP-D4 in C-PCM water, in PySCF, 7 runs (24 atoms): 387 to 1,828 s each on 8 vCPUs (AMD EPYC).", "relaxation of the lowest candidates by B3LYP-D4 in C-PCM water, in PySCF, 4 runs (24 atoms): 302 to 574 s each on 8 vCPUs (AMD EPYC).", "vibrations by B3LYP-D4 in C-PCM water, in PySCF, 9 runs (14 to 24 atoms): 124 to 846 s each on 16 vCPUs (AMD EPYC, Intel Xeon).", "def2-TZVPD single points in PySCF, in four functionals in SMD water, and in ωB97M-V also in C-PCM and a vacuum, 15 runs (2 to 24 atoms): 11 to 752 s each on 4 vCPUs (AMD EPYC, Intel Xeon).", "search by a learned potential (OrbMol-v2) plus a model of solvation, 3 runs (10 to 14 atoms): 21 to 170 s each on 16 vCPUs (AMD EPYC, Intel Xeon).", "relaxation of the lowest candidates by B3LYP-D4 in C-PCM water, in PySCF, 5 runs (2 to 14 atoms): 12 to 149 s each on 4 vCPUs (AMD EPYC, Intel Xeon).", "vibrations by B3LYP-D4 in C-PCM water, in PySCF, 4 runs (2 to 11 atoms): 7 to 182 s each on 4 vCPUs (AMD EPYC, Intel Xeon).", "search by a learned potential (OrbMol-v2) plus a model of solvation, 2 runs (2 to 5 atoms): 11 to 15 s each on 4 vCPUs (AMD EPYC)."]}